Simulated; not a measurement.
{"formula": "Fe2InCl8", "space_group": "Cm", "property": "band gap", "method": {"name": "HSE06, without phonons or spin–orbit coupling", "program": "dft", "known_error": "In our tests on 44 magnetic insulators of 3d metals, HSE06 missed the measured gap, mostly an edge of absorption, by 0.7 eV on average, and was usually too wide."}, "notes": ["The least direct gap is taken within one spin.", "HSE06 with spin–orbit coupling isn't set up here for magnets.", "Spin–orbit coupling, which is left out, may change this gap.", "Coordinates of k are in the reciprocal axes of the conventional cell.", "The remaining notes are on the crystal's structure and ground state.", "r²SCAN+U+rVV10 can choose the wrong magnetic order, or give one to a crystal that really has none.", "With a U, an order of the d orbitals can distort a crystal far more than it really does."], "caution": "The crystal's structure or ground state is in some doubt; see the notes after the results.", "structure": {"cell": {"a": 13.075, "b": 7.239, "c": 6.109, "beta": 92.4}, "sites": [["Fe", "2a", 0, 0, 0], ["Fe", "2a", 0.355, 0, 0.209], ["In", "2a", 0.1772, 0, 0.614], ["Cl", "2a", 0.0149, 0, 0.3796], ["Cl", "2a", 0.3539, 0, 0.8433], ["Cl", "2a", 0.5119, 0, 0.3226], ["Cl", "2a", 0.8393, 0, 0.883], ["Cl", "4b", 0.105, 0.2361, 0.8536], ["Cl", "4b", 0.2662, 0.2327, 0.3622]], "relaxed_in": "r²SCAN+U+rVV10 (U = 2.5 eV on Fe)", "starting_structure": "a guess, made by putting other elements into a known structure and scaling its cell"}, "values": {"band_gap_eV": 1.18, "gap_type": "indirect", "valence_top_at": "zone-boundary point k = (0.5, 0.5, 0)", "conduction_bottom_at": "zone-boundary point k = (1, 0, −0.5)", "least_direct_gap_eV": 1.36, "least_direct_gap_at": "zone-boundary point k = (0, 0, 0.5)", "band_gap_with_spin_orbit_eV": null, "sizes_of_the_largest_moments_within_atomic_spheres_μB": {"Fe": 3.89, "Cl": 0.22}}, "ground_state": {"method": "r²SCAN+U+rVV10", "program": "dft", "energy_above_hull_meV_per_atom": 109, "band_gap_eV": 0.79, "magnetic_order": "ferromagnetic", "kind_of_order_is_decided_in_this_method": false}, "notes_on_the_results": {"notes": ["Both edges belong to the minority spin.", "The remaining notes are on the crystal's structure and ground state.", "The crystal's relaxation began in space group C2/m with 11 atoms in the primitive cell, and didn't keep that symmetry.", "The magnetic order is undecided, since an order that lay near or below parallel spins in rougher runs has no final run on this structure."]}, "run_times": {"this_property": ["HSE06 single point with band energies, 2 runs (11 atoms, 30 k-points, bands at 7 k-points, spin-polarised): 62 s to 2.8 min each on 16 vCPUs (Intel Xeon).", "PBEsol+U single point, 2 runs (11 atoms, 9 k-points, spin-polarised): 11 to 14 s each on 4 vCPUs (Intel Xeon).", "PBEsol+U search for the lowest filling of the orbitals (11 atoms, 9 k-points, spin-polarised, light settings): 60 s on 4 vCPUs (Intel Xeon).", "Together these used 66 vCPU-minutes."]}}